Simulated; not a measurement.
{"formula": "PdO2", "space_group": "P6_3mc", "property": "band gap", "method": {"name": "HSE06, without phonons or spin–orbit coupling, but for the values that name the coupling", "program": "dft", "known_error": "We have no test on such crystals, and in our tests on nine compounds of Pd, Pt or Ir without moments, none an oxide, fluoride or chloride, HSE06 missed the measured gap by 0.3 eV on average, either way."}, "notes": ["If this gap lies between the filled and the empty d levels of Pd, excitations within that shell can absorb light far below it.", "HSE06's band edges were sought on its k-mesh, at points where the ground state's bands lie at or near their edges, and where its own levels pointed to a narrower gap. So a place that symmetry doesn't fix is usually taken from those bands, and is only rough.", "Coordinates of k are in the reciprocal axes of the conventional cell."], "caution": "The crystal's structure or ground state is in some doubt; see the notes after the results.", "structure": {"cell": {"a": 3.049, "c": 8.374}, "sites": [["Pd", "2b", "1/3", "2/3", 0], ["O", "2a", 0, 0, 0.1157], ["O", "2b", "1/3", "2/3", 0.3844]], "relaxed_in": "r²SCAN+rVV10", "starting_structure": "a calculated one from the Alexandria database"}, "values": {"band_gap_eV": 2.59, "gap_type": "indirect", "valence_top_at": "near k = (0.12, 0, 0)", "conduction_bottom_at": "near k = (0.32, 0, 0)", "least_direct_gap_eV": 2.95, "least_direct_gap_at": "near k = (0.27, 0, 0)", "band_gap_with_spin_orbit_eV": 2.59}, "ground_state": {"method": "r²SCAN+rVV10", "program": "dft", "energy_above_hull_meV_per_atom": 32, "band_gap_eV": 1.28, "magnetic_order": "none"}, "notes_on_the_results": {"notes": ["Spin–orbit coupling doesn't change the gap in r²SCAN on this structure, and so is taken not to change HSE06's.", "The remaining notes are on the crystal's structure and ground state.", "The crystal lies 32 meV per atom above another structure of this formula, one built by analogy with a form of PtO₂, in space group Pnnm."]}, "run_times": {"this_property": ["HSE06 single point with band energies (6 atoms, 324 k-points, bands at 5 k-points): 22 s on 16 vCPUs (AMD EPYC).", "r²SCAN single point, 2 runs (6 atoms): 5 s (192 k-points) and 7 s (720 k-points) on 4 vCPUs (AMD EPYC).", "r²SCAN single point with band energies, 3 runs (6 atoms, 192 k-points): from 5 s (bands at 10 k-points) to 8 s (bands at 92 k-points) on 4 vCPUs (AMD EPYC), summing to 20 s.", "r²SCAN+SOC single point with band energies (6 atoms, 192 k-points, with a search for the band edges over many further k-points): 9 s on 16 vCPUs (AMD EPYC).", "Together these used 10 vCPU-minutes.", "Of these, the runs added for a study of the band edges with spin–orbit coupling (methods run: r²SCAN, r²SCAN+SOC) used 4.5 vCPU-minutes.", "A calculation may also rest on runs that weren't added for it."]}}